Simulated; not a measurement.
{"formula": "C16H32CoN2O16P4", "space_group": "P-1", "property": "Bader charges", "method": {"name": "r²SCAN+rVV10, with Bader's analysis of the density", "program": "our DFT code", "known_error": "In our tests on over 100 crystals, our DFT code's and VASP's mean charges of an element differed by 0.01 e in the median, and by about 0.3 e at most, in perchlorates, where our DFT code's match a calculation with all the electrons."}, "notes": ["Sites are numbered by element in the order of the structure's list, and are given only where an element's atoms differ by 0.05 e or more.", "A Bader charge is not an oxidation state: in a salt it's usually smaller, and in an alloy it also counts how the atoms share the space.", "Our own script averages the atoms' charges, and gives any maximum of the density on a bond between two like atoms of a non-metal or metalloid to those atoms.", "The remaining notes are on the crystal's structure and ground state.", "Without a U, the gap in r²SCAN+rVV10 of a compound with moments on an open d shell can be several times too narrow.", "r²SCAN+rVV10 can choose the wrong magnetic order, or give one to a crystal that really has none."], "caution": "The crystal's structure or ground state is in some doubt; see the notes after the results.", "values": {"mean_charges_e": {"N": -1.19, "H": 0.28, "Co": 1.49, "C": 0.02, "P": 3.86, "O": -1.49}, "charges_of_unlike_sites_e": {"H1": 0.06, "H2": 0.5, "H3": 0.68, "H4": 0.52, "H5": 0.06, "H6": 0.05, "H7": 0.64, "H8": 0.52, "H9": 0.04, "H10": 0.03, "H11": 0.02, "H12": 0.62, "H13": 0.06, "H14": 0.67, "H15": 0.02, "H16": 0.05, "C1": -0.03, "C2": 0.23, "C3": 0.02, "C4": -0.02, "C5": -0.03, "C6": 0.01, "C7": -0.03, "C8": -0.04, "O1": -1.54, "O2": -1.53, "O3": -1.54, "O4": -1.49, "O5": -1.23, "O6": -1.48, "O7": -1.61, "O8": -1.53}, "mean_basin_volumes_Å3": {"N": 12.4, "H": 4.7, "Co": 9.1, "C": 10.4, "P": 2.9, "O": 16.8}}, "structure": {"cell": {"a": 7.213, "b": 7.599, "c": 13.131, "alpha": 82.96, "beta": 75.68, "gamma": 73.53}, "sites": [["N", "2i", 0.1271, 0.7123, 0.237], ["H", "2i", -0.0044, 0.2834, 0.3486], ["H", "2i", 0.023, 0.8094, 0.2049], ["H", "2i", 0.0944, 0.5206, 0.8746], ["H", "2i", 0.1274, 0.5867, 0.2126], ["H", "2i", 0.1765, 0.9563, 0.7128], ["H", "2i", 0.24, 0.0744, 0.4405], ["H", "2i", 0.2482, 0.6638, 0.9622], ["H", "2i", 0.264, 0.7369, 0.2017], ["H", "2i", 0.2998, 0.5012, 0.5511], ["H", "2i", 0.3103, 0.1234, 0.6816], ["H", "2i", 0.351, 0.9543, 0.5918], ["H", "2i", 0.3782, 0.7861, 0.9798], ["H", "2i", 0.3617, 0.3755, 0.2941], ["H", "2i", 0.4068, -0.007, 0.199], ["H", "2i", 0.4835, 0.3651, 0.3959], ["H", "2i", 0.5088, 0.5275, 0.2882], ["Co", "1a", 0, 0, 0], ["C", "2i", 0.0286, 0.7167, 0.5666], ["C", "2i", 0.0894, 0.7155, 0.3516], ["C", "2i", 0.0826, 0.1656, 0.5941], ["C", "2i", 0.1093, 0.1668, 0.4851], ["C", "2i", 0.1954, 0.5971, 0.5104], ["C", "2i", 0.2292, 0.5937, 0.4015], ["C", "2i", 0.2373, 0.0435, 0.6482], ["C", "2i", 0.405, 0.459, 0.3415], ["P", "2i", 0.1966, 0.2087, 0.1338], ["P", "2i", 0.31, 0.2573, 0.9054], ["O", "2i", 0.0709, 0.0872, 0.1249], ["O", "2i", 0.089, 0.4043, 0.1601], ["O", "2i", 0.1585, 0.1628, 0.8973], ["O", "2i", 0.2265, 0.4715, 0.8999], ["O", "2i", 0.2456, 0.7689, 0.999], ["O", "2i", 0.3349, 0.128, 0.2114], ["O", "2i", 0.3573, 0.2124, 0.0217], ["O", "2i", 0.4918, 0.7969, 0.1694]], "relaxed_in": "r²SCAN+rVV10", "starting_structure": "a measured one from the Crystallography Open Database"}, "ground_state": {"method": "r²SCAN+rVV10", "program": "our DFT code", "energy_above_hull_meV_per_atom": 71, "magnetic_order": "ferromagnetic", "kind_of_order_is_decided_in_this_method": false}, "notes_on_the_results": {"notes": ["The basins leave out 5% of the cell, where the density is under 0.001 electrons per bohr³.", "The remaining notes are on the crystal's structure and ground state.", "The magnetic order is undecided, since the lowest states are too close to rank with confidence. The spins lie 7.2 Å or more apart and hardly couple, so they would be paramagnetic at all but the lowest temperatures."]}, "run_times": {"this_property": ["Our DFT code, r²SCAN+rVV10 single point with Bader charges (71 atoms, 96 k-points, spin-polarised): 5.3 min on 16 vCPUs (Intel Xeon)."]}}